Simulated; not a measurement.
{"formula": "K2PbP4O12", "space_group": "I-4", "property": "electronic permittivity and Born charges", "method": {"name": "HSE06 perturbation theory, with the ions held, on the structure from r²SCAN", "program": "dft", "known_error": "In our tests of HSE06 on 19 crystals without moments, the electronic permittivity was typically 2% from the measured one, and at worst 35% too low."}, "notes": ["The indices and the reflectance, at normal incidence, hold well below the gap and above the vibrations, and the polarisability is by Clausius and Mossotti's relation. A single permittivity is a mean over directions, and the single index and the reflectance follow from the mean electronic permittivity. The principal indices are listed lowest first, and the birefringence is their spread.", "Tensors have x along a and y in the plane of a and b, and a Born tensor is that of the atom at its site's listed position, with a row for each direction of the field. An element's sites are numbered in the structure's order.", "The structure's stability wasn't tested in HSE06.", "The values leave out spin–orbit coupling.", "The remaining notes are on the crystal's structure and ground state.", "The gap in r²SCAN is typically 20 to 30% too narrow, by our tests.", "With spin–orbit coupling a gap in r²SCAN is usually too narrow, so it needn't be nearer the real one than the gap without."], "caution": "The crystal's structure or ground state is in some doubt; see the notes after the results.", "structure": {"cell": {"a": 7.423, "c": 10.276}, "sites": [["K", "4e", 0, 0, 0.1729], ["Pb", "2c", 0, 0.5, 0.25], ["P", "8g", 0.1577, 0.2214, 0.5351], ["O", "8g", 0.0557, 0.8019, 0.562], ["O", "8g", 0.1105, 0.6959, 0.0381], ["O", "8g", 0.1919, 0.7578, 0.3348]], "relaxed_in": "r²SCAN", "starting_structure": "a calculated one from the Materials Cloud three-dimensional crystals database, as copied in the data set Massive Atomic Diversity"}, "values": {"electronic_permittivity": 2.55, "refractive_index": 1.6, "principal_refractive_indices": [1.594, 1.594, 1.598], "birefringence": 0.004, "reflectance_below_the_gap": 0.053, "electronic_polarisability_Å3_per_formula_unit": 23.0, "electronic_permittivity_tensor": [[2.54, 0, 0], [0, 2.54, 0], [0, 0, 2.55]], "born_charges_e": [{"site": "K", "mean": 1.24, "tensor": [[1.11, -0.06, 0], [0.02, 1.38, 0], [0, 0, 1.23]]}, {"site": "Pb", "mean": 3.35, "tensor": [[3.2, 0.03, 0], [-0.03, 3.2, 0], [0, 0, 3.64]]}, {"site": "P", "mean": 3.49, "tensor": [[3.54, 0.07, 0.56], [0.05, 3.7, -0.16], [0.33, -0.53, 3.23]]}, {"site": "O1", "mean": -1.68, "tensor": [[-2.86, -0.33, 0.47], [-0.19, -1.03, -0.03], [0.34, -0.05, -1.17]]}, {"site": "O2", "mean": -1.59, "tensor": [[-1.89, 0.09, 0.76], [0.03, -1.24, 0.29], [0.67, 0.2, -1.64]]}, {"site": "O3", "mean": -1.67, "tensor": [[-1.32, -0.28, -0.33], [-0.38, -1.76, -0.91], [-0.5, -0.68, -1.94]]}]}, "ground_state": {"method": "r²SCAN", "program": "dft", "energy_above_hull_meV_per_atom": 0, "magnetic_order": "none"}, "notes_on_the_results": {"notes": ["The remaining notes are on the crystal's structure and ground state.", "Learned potentials relaxed some other structures of this formula and put them higher, and DFT didn't calculate them, so one may still be lower."]}, "run_times": {"this_property": ["HSE06 single point (19 atoms, 2×2×2 k-mesh): 9 s on 16 vCPUs (AMD EPYC).", "HSE06 DFPT permittivity and Born charges with their ground state (19 atoms, 2×2×2 k-mesh, further k-points of its own for the field's response): 31 s on 16 vCPUs (AMD EPYC).", "Together these used 11 vCPU-minutes."]}}